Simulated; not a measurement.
{"formula": "Sr2LuReO6", "space_group": "P-1", "property": "band gap", "method": {"name": "HSE06, without phonons or spin–orbit coupling", "program": "dft", "known_error": "In our one test on a magnet of a 4d or 5d metal HSE06's gap was about 2 eV wider than the measured one, and in 44 magnetic insulators of 3d metals it missed by 0.7 eV on average."}, "notes": ["Whether the gap is direct is judged in the zone of the magnetic cell, which is twice as large as the crystal's primitive cell and folds its bands.", "HSE06 with spin–orbit coupling isn't set up here for magnets.", "Spin–orbit coupling, which is left out, may change this gap.", "The remaining notes are on the crystal's structure and ground state.", "Without a U, r²SCAN can turn an insulating oxide or halide with moments into a metal.", "The magnetic orders were compared without spin–orbit coupling, which is strong on Re, and can change which is lowest.", "r²SCAN can give a metal moments that are too large, or that the real one lacks, and can choose the wrong order."], "caution": "Some of these results are doubtful; see the notes after them.", "values": {"band_gap_eV": 1.02, "gap_type": "indirect", "least_direct_gap_eV": 1.07, "band_gap_with_spin_orbit_eV": null}, "structure": {"cell": {"a": 5.687, "b": 5.7, "c": 5.768, "alpha": 119.01, "beta": 119.53, "gamma": 90.16}, "sites": [["Sr", "2i", 0.2526, 0.7417, 0.4979], ["Lu", "1a", 0, 0, 0], ["Re", "1e", 0.5, 0.5, 0], ["O", "2i", 0.2114, 0.6827, 0.999], ["O", "2i", 0.2824, 0.2833, 0.5187], ["O", "2i", 0.2976, 0.1946, 0.9615]], "relaxed_in": "r²SCAN", "starting_structure": "a calculated one, made by putting other elements into a structure from the Materials Project or the Crystallography Open Database and relaxing it with the learned potential PET-OMat"}, "ground_state": {"method": "r²SCAN", "program": "dft", "energy_above_hull_meV_per_atom": 6, "band_gap_eV": 0.0, "band_gap_with_spin_orbit_eV": 0.0, "magnetic_order": "antiferromagnetic"}, "notes_on_the_results": {"notes": ["HSE06 can hold up moments and open a false gap in a compound of a 4d or 5d metal that is really a metal, as many ruthenates and molybdates are.", "The structure was relaxed as a metal's, since r²SCAN leaves it no gap.", "The remaining notes are on the crystal's structure and ground state.", "The crystal's relaxation began in space group C2/m with 10 atoms in the primitive cell, and didn't keep that symmetry.", "Against the structure on which the magnetic orders were first compared, the lowest one's relaxation strains the crystal by up to 1.7% and shifts atoms by up to 0.19 Å.", "Spin–orbit coupling takes the ground state's density of states at the Fermi level from 0.23 to 0.15 per eV per atom."]}, "run_times": {"this_property": ["HSE06 single point with band energies (20 atoms, 60 k-points, bands at 6 k-points, spin-polarised): 2.1 min on 16 vCPUs (Intel Xeon)."]}}